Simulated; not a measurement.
{"formula": "Ba2Pd2Au", "space_group": "C2/m", "property": "orbital make-up of the electronic states", "method": {"name": "r²SCAN, with Löwdin's projections of the states", "program": "our DFT code", "known_error": "In our tests on 61 crystals, our DFT code and VASP agreed within 0.05 eV on a centre and 1 point on a share nine times in ten, but another choice of orbitals often changes a share by 10 to 60% of itself, and typically moves a centre by 0.1 eV, or by 0.3 for an early metal's d and 0.7 for a metal's p."}, "notes": ["Our DFT code projects the states on free atoms' orbitals, made orthogonal by Löwdin's method, and our own script averages over energy, so counts and shares are approximate.", "A shell's centre is the mean energy of the middle 80% of its filled states, over all its element's atoms, and its marks are the means around their 10% and 90% points. Its count includes its share of the bonds, so a formally empty shell has one too.", "Energies are from the Fermi level, and states are counted down to −12 eV, or −17 for Ba 5p. A shell may have gaps between its marks, so its centre is a mean and needn't be a level. Weight in a distant band can pull a mark far out, and the centre too.", "Densities of states are of both spins, and are converged to about 5%, except beside narrow peaks and in dips. Those at the Fermi level are averaged over about 0.1 eV, so beside a steep edge they take in its tail.", "The rest of the states lies in shells that aren't named, such as most elements' outer s, or in no orbital, as between the atoms. Most metals' empty p shells aren't projected on, so their neighbours' counts and shares take in part of that weight.", "The empty d shell of Ba is projected on for the shares, and not for the counts.", "The d shell of Ba is wide enough to take in part of the neighbours' states, so its weight at the Fermi level can be too high.", "These states are calculated without spin–orbit coupling, which would split Au 5d and Ba 5p."], "values": {"filled_shells": {"Ba 5p": {"electrons_per_atom": 6.0, "centre_eV": -13.67, "lower_mark_eV": -14.0, "upper_mark_eV": -13.5}, "Pd 4d": {"electrons_per_atom": 9.6, "centre_eV": -2.21, "lower_mark_eV": -3.5, "upper_mark_eV": -1.4}, "Au 5d": {"electrons_per_atom": 9.8, "centre_eV": -4.45, "lower_mark_eV": -4.9, "upper_mark_eV": -2.9}}, "states_at_the_fermi_level_per_eV_per_atom": 0.29, "mean_states_per_eV_per_atom_in_ranges_from_the_fermi_level": {"−1.5 to 0 eV": 0.59, "−0.3 to 0 eV": 0.35, "0 to 0.3 eV": 0.24, "0 to 1.5 eV": 0.5}, "shares_at_the_fermi_level_percent": {"Ba 5d": 40, "Pd 4d": 17, "Au 5d": 4, "the rest": 39}, "states_at_the_fermi_level_per_eV_per_atom_of_its_element": {"Ba 5d": 0.29, "Pd 4d": 0.13, "Au 5d": 0.053}}, "structure": {"cell": {"a": 11.67, "b": 4.646, "c": 11.89, "beta": 116.06}, "sites": [["Ba", "4i", 0.0915, 0, 0.3945], ["Ba", "4i", 0.3054, 0, 0.8617], ["Pd", "4i", 0.039, 0, 0.9112], ["Pd", "4i", 0.3822, 0, 0.3961], ["Au", "4i", 0.4207, 0, 0.1834]], "relaxed_in": "r²SCAN", "starting_structure": "a calculated one from the Alexandria database"}, "ground_state": {"method": "r²SCAN", "program": "our DFT code", "energy_above_hull_meV_per_atom": 67, "magnetic_order": "none"}, "notes_on_the_results": {"notes": ["Within 1.5 eV of the Fermi level the density of states, per eV and atom and averaged over about 0.1 eV, is highest (2.09) at the lower end of that range. Within 1.5 eV of the Fermi level it is lowest (0.23) at +0.15 eV."]}, "run_times": {"this_property": ["Our DFT code, r²SCAN single point with density of states, 2 runs (10 atoms, 9×9×9 k-mesh, 16×16×16 k-mesh for the density of states): 93 to 96 s each on 16 vCPUs (AMD EPYC).", "Of these, the runs added for the analysis of the shells (methods run: r²SCAN) used 25 vCPU-minutes.", "Of these, the runs added for the analysis of the Fermi level (methods run: r²SCAN) used 26 vCPU-minutes.", "A calculation may also rest on runs that weren't added for it."]}}